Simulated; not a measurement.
{"series": "Ions by the loss of H from AlHMeₙ, in the gas", "what_changes": "the number of Me ligands, n", "about": "These values are gathered from the members' own records, and the series may have further members that aren't given here. A pair of members is compared in the methods that have both. The methods disagree on it if two put it in opposite orders, each by more than any stated margin, and it's otherwise too close to tell if one is within that margin. Signs are counted likewise. A percentage is null where the mean size is within the margin. Agreement between methods doesn't show that they're right.", "quantities": [{"quantity": "the threshold at 0 K of dissociative attachment, with the electron on what is lost, in eV", "methods_and_checks": ["A threshold is the least energy that an electron has to bring for the parts at rest, with no barrier or resonance calculated, and a negative one means that the step gives out energy. Single points in PySCF, in a triple-zeta basis with diffuse functions (quadruple zeta for CCSD(T)), on ωB97X-D3(BJ) structures, with a shared spin–orbit shift and, unless the value is vertical, zero-point energy. A member may never have been made. Each ion has the lowest form that any start reached. Other isomers weren't searched for, and may lie lower. Thresholds of attachment aren't checked against measurements."], "members": [{"member": "e⁻ + AlH → Al + H⁻", "ωB97M-V": 2.35, "PBE0-D3(BJ)": 2.3, "r²SCAN-D4": 2.22, "B2GP-PLYP-D3(BJ)": 2.45, "CCSD(T)": 2.34}, {"member": "e⁻ + AlHMe → AlMe + H⁻", "ωB97M-V": 1.07, "PBE0-D3(BJ)": 1.42, "r²SCAN-D4": 1.52, "B2GP-PLYP-D3(BJ)": 1.43, "CCSD(T)": 1.21}, {"member": "e⁻ + AlHMe2 → AlMe2 + H⁻", "ωB97M-V": 2.93, "PBE0-D3(BJ)": 2.82, "r²SCAN-D4": 2.77, "B2GP-PLYP-D3(BJ)": 3.03, "CCSD(T)": 2.92}], "agreement": {"margin": 0.05, "all methods": {"on_each_member's_sign": {"agree": 3, "disagree": 0}, "on_each_pair's_order": {"agree": 3, "disagree": 0}}, "PBE0-D3(BJ) against ωB97M-V": {"on_each_member's_sign": {"agree": 3, "disagree": 0}, "on_each_pair's_order": {"agree": 3, "disagree": 0}, "mean_difference": 0.0633, "mean_absolute_difference_as_percent_of_the_mean_size": 8.0, "mean_absolute_difference_in_changes_between_members_as_percent_of_their_mean_size": 24.7}, "r²SCAN-D4 against ωB97M-V": {"on_each_member's_sign": {"agree": 3, "disagree": 0}, "on_each_pair's_order": {"agree": 3, "disagree": 0}, "mean_difference": 0.0533, "mean_absolute_difference_as_percent_of_the_mean_size": 11.7, "mean_absolute_difference_in_changes_between_members_as_percent_of_their_mean_size": 32.8}, "B2GP-PLYP-D3(BJ) against ωB97M-V": {"on_each_member's_sign": {"agree": 3, "disagree": 0}, "on_each_pair's_order": {"agree": 3, "disagree": 0}, "mean_difference": 0.187, "mean_absolute_difference_as_percent_of_the_mean_size": 8.8, "mean_absolute_difference_in_changes_between_members_as_percent_of_their_mean_size": 14.0}, "CCSD(T) against ωB97M-V": {"on_each_member's_sign": {"agree": 3, "disagree": 0}, "on_each_pair's_order": {"agree": 3, "disagree": 0}, "mean_difference": 0.04, "mean_absolute_difference_as_percent_of_the_mean_size": 2.5, "mean_absolute_difference_in_changes_between_members_as_percent_of_their_mean_size": 8.1}}}, {"quantity": "the threshold at 0 K of dissociative ionisation, in eV", "methods_and_checks": ["A threshold is the least energy that an electron has to bring for the parts at rest, with no barrier or resonance calculated, and a negative one means that the step gives out energy. Single points in PySCF, in a triple-zeta basis with diffuse functions (quadruple zeta for CCSD(T)), on ωB97X-D3(BJ) structures, with a shared spin–orbit shift and, unless the value is vertical, zero-point energy. A member may never have been made. Each ion has the lowest form that any start reached. Other isomers weren't searched for, and may lie lower. The check that follows covers only the members that are marked as within it. On 16 measured thresholds of dissociative ionisation (of halomethanes, three hydrides and three carbonyls), ωB97M-V is off by a mean of 0.25 eV (2.1%), which passes the limit of 3% that was set beforehand, as do its trends."], "members": [{"member": "e⁻ + AlH → Al⁺ + H + 2 e⁻", "ωB97M-V": 8.77, "PBE0-D3(BJ)": 8.97, "r²SCAN-D4": 9.06, "B2GP-PLYP-D3(BJ)": 8.84, "CCSD(T)": 9.02}, {"member": "e⁻ + AlHMe → AlMe⁺ + H + 2 e⁻", "ωB97M-V": 9.57, "PBE0-D3(BJ)": 9.65, "r²SCAN-D4": 9.76, "B2GP-PLYP-D3(BJ)": 9.61, "CCSD(T)": 9.78}, {"member": "e⁻ + AlHMe2 → AlMe2⁺ + H + 2 e⁻", "ωB97M-V": 9.69, "PBE0-D3(BJ)": 9.61, "r²SCAN-D4": 9.71, "B2GP-PLYP-D3(BJ)": 9.64, "CCSD(T)": 9.81}], "agreement": {"margin": 0.05, "all methods": {"on_each_member's_sign": {"agree": 3, "disagree": 0}, "on_each_pair's_order": {"agree": 2, "disagree": 0, "too_close_to_tell": 1}}, "PBE0-D3(BJ) against ωB97M-V": {"on_each_member's_sign": {"agree": 3, "disagree": 0}, "on_each_pair's_order": {"agree": 2, "disagree": 0, "too_close_to_tell": 1}, "mean_difference": 0.0667, "mean_absolute_difference_as_percent_of_the_mean_size": 1.3, "mean_absolute_difference_in_changes_between_members_as_percent_of_their_mean_size": 30.4}, "r²SCAN-D4 against ωB97M-V": {"on_each_member's_sign": {"agree": 3, "disagree": 0}, "on_each_pair's_order": {"agree": 2, "disagree": 0, "too_close_to_tell": 1}, "mean_difference": 0.167, "mean_absolute_difference_as_percent_of_the_mean_size": 1.8, "mean_absolute_difference_in_changes_between_members_as_percent_of_their_mean_size": 29.3}, "B2GP-PLYP-D3(BJ) against ωB97M-V": {"on_each_member's_sign": {"agree": 3, "disagree": 0}, "on_each_pair's_order": {"agree": 2, "disagree": 0, "too_close_to_tell": 1}, "mean_difference": 0.02, "mean_absolute_difference_as_percent_of_the_mean_size": 0.6, "mean_absolute_difference_in_changes_between_members_as_percent_of_their_mean_size": 13.0}, "CCSD(T) against ωB97M-V": {"on_each_member's_sign": {"agree": 3, "disagree": 0}, "on_each_pair's_order": {"agree": 2, "disagree": 0, "too_close_to_tell": 1}, "mean_difference": 0.193, "mean_absolute_difference_as_percent_of_the_mean_size": 2.1, "mean_absolute_difference_in_changes_between_members_as_percent_of_their_mean_size": 14.1}}}, {"quantity": "the threshold at 0 K of dissociative attachment, with the electron on what remains, in eV", "methods_and_checks": ["A threshold is the least energy that an electron has to bring for the parts at rest, with no barrier or resonance calculated, and a negative one means that the step gives out energy. Single points in PySCF, in a triple-zeta basis with diffuse functions (quadruple zeta for CCSD(T)), on ωB97X-D3(BJ) structures, with a shared spin–orbit shift and, unless the value is vertical, zero-point energy. A member may never have been made. Each ion has the lowest form that any start reached. Other isomers weren't searched for, and may lie lower. Thresholds of attachment aren't checked against measurements."], "members": [{"member": "e⁻ + AlH → Al⁻ + H", "ωB97M-V": 2.8, "PBE0-D3(BJ)": 2.38, "r²SCAN-D4": 2.32, "B2GP-PLYP-D3(BJ)": 2.66, "CCSD(T)": 2.62}, {"member": "e⁻ + AlHMe2 → AlMe2⁻ + H", "ωB97M-V": 2.76, "PBE0-D3(BJ)": 2.63, "r²SCAN-D4": 2.73, "B2GP-PLYP-D3(BJ)": 2.73, "CCSD(T)": 2.65}], "agreement": {"margin": 0.05, "all methods": {"on_each_member's_sign": {"agree": 2, "disagree": 0}, "on_each_pair's_order": {"agree": 0, "disagree": 0, "too_close_to_tell": 1}}, "PBE0-D3(BJ) against ωB97M-V": {"on_each_member's_sign": {"agree": 2, "disagree": 0}, "on_each_pair's_order": {"agree": 0, "disagree": 0, "too_close_to_tell": 1}, "mean_difference": -0.275, "mean_absolute_difference_as_percent_of_the_mean_size": 9.9, "mean_absolute_difference_in_changes_between_members_as_percent_of_their_mean_size": null}, "r²SCAN-D4 against ωB97M-V": {"on_each_member's_sign": {"agree": 2, "disagree": 0}, "on_each_pair's_order": {"agree": 0, "disagree": 0, "too_close_to_tell": 1}, "mean_difference": -0.255, "mean_absolute_difference_as_percent_of_the_mean_size": 9.2, "mean_absolute_difference_in_changes_between_members_as_percent_of_their_mean_size": null}, "B2GP-PLYP-D3(BJ) against ωB97M-V": {"on_each_member's_sign": {"agree": 2, "disagree": 0}, "on_each_pair's_order": {"agree": 0, "disagree": 0, "too_close_to_tell": 1}, "mean_difference": -0.085, "mean_absolute_difference_as_percent_of_the_mean_size": 3.1, "mean_absolute_difference_in_changes_between_members_as_percent_of_their_mean_size": null}, "CCSD(T) against ωB97M-V": {"on_each_member's_sign": {"agree": 2, "disagree": 0}, "on_each_pair's_order": {"agree": 0, "disagree": 0, "too_close_to_tell": 1}, "mean_difference": -0.145, "mean_absolute_difference_as_percent_of_the_mean_size": 5.2, "mean_absolute_difference_in_changes_between_members_as_percent_of_their_mean_size": null}}}]}